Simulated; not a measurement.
{"formula": "ZrTiCuAu", "space_group": "P4mm", "property": "orbital make-up of the electronic states", "method": {"name": "r²SCAN, with Löwdin's projections of the states", "program": "our DFT code", "known_error": "In our tests on 61 crystals, our DFT code and VASP agreed within 0.05 eV on a centre and 1 point on a share nine times in ten, but another choice of orbitals often changes a share by 10 to 60% of itself, and typically moves a centre by 0.1 eV, or by 0.3 for an early metal's d and 0.7 for a metal's p."}, "notes": ["Our DFT code projects the states on free atoms' orbitals, made orthogonal by Löwdin's method, and our own script averages over energy, so counts and shares are approximate.", "A shell's centre is the mean energy of the middle 80% of its filled states, over all its element's atoms, and its marks are the means around their 10% and 90% points. Its count includes its share of the bonds, so a formally empty shell has one too.", "Energies are from the Fermi level, and states are counted down to −12 eV, or −17 for Zr 4d and Ti 3d. A shell may have gaps between its marks, so its centre is a mean and needn't be a level. Weight in a distant band can pull a mark far out, and the centre too.", "Densities of states are of both spins, and are converged to about 5%, except beside narrow peaks and in dips. Those at the Fermi level are averaged over about 0.1 eV, so beside a steep edge they take in its tail.", "The rest of the states lies in shells that aren't named, such as most elements' outer s, or in no orbital, as between the atoms. Most metals' empty p shells aren't projected on, so their neighbours' counts and shares take in part of that weight.", "These states are calculated without spin–orbit coupling, which would split Au 5d."], "caution": "The crystal's structure or ground state is in some doubt; see the notes after the results.", "values": {"filled_shells": {"Zr 4d": {"electrons_per_atom": 3.2, "centre_eV": -1.71, "lower_mark_eV": -4.4, "upper_mark_eV": -0.5}, "Ti 3d": {"electrons_per_atom": 2.9, "centre_eV": -1.47, "lower_mark_eV": -4.9, "upper_mark_eV": -0.3}, "Cu 3d": {"electrons_per_atom": 9.7, "centre_eV": -3.21, "lower_mark_eV": -4.3, "upper_mark_eV": -2.5}, "Au 5d": {"electrons_per_atom": 9.6, "centre_eV": -5.35, "lower_mark_eV": -6.2, "upper_mark_eV": -3.4}}, "states_at_the_fermi_level_per_eV_per_atom": 0.6, "mean_states_per_eV_per_atom_in_ranges_from_the_fermi_level": {"−1.5 to 0 eV": 0.86, "−0.3 to 0 eV": 0.6, "0 to 0.3 eV": 0.5, "0 to 1.5 eV": 0.83}, "shares_at_the_fermi_level_percent": {"Ti 3d": 35, "Zr 4d": 28, "Au 5d": 2, "Cu 3d": 2, "the rest": 32}, "states_at_the_fermi_level_per_eV_per_atom_of_its_element": {"Zr 4d": 0.66, "Ti 3d": 0.84, "Cu 3d": 0.052, "Au 5d": 0.058}}, "structure": {"cell": {"a": 3.317, "c": 6.205}, "sites": [["Zr", "1a", 0, 0, 0], ["Ti", "1b", 0.5, 0.5, 0.296], ["Cu", "1b", 0.5, 0.5, 0.7546], ["Au", "1a", 0, 0, 0.5253]], "relaxed_in": "r²SCAN", "starting_structure": "a calculated one from the Alexandria database"}, "ground_state": {"method": "r²SCAN", "program": "our DFT code", "energy_above_hull_meV_per_atom": 66, "magnetic_order": "antiferromagnetic", "kind_of_order_is_decided_in_this_method": false}, "notes_on_the_results": {"notes": ["Within 1.5 eV of the Fermi level the density of states, per eV and atom and averaged over about 0.1 eV, is highest (1.48) at +1.20 eV. Within 1.5 eV of the Fermi level it is lowest (0.38) at +0.30 eV.", "The remaining notes are on the crystal's structure and ground state.", "The magnetic order is undecided, since the lowest states are too close to rank with confidence. Only some starts reach its moments, and DFT often gives such a metal moments that the real one lacks, so this one's may not be real."]}, "run_times": {"this_property": ["Our DFT code, r²SCAN single point with density of states (8 atoms, 8×8×8 k-mesh, 15×15×15 k-mesh for the density of states, spin-polarised): 59 s on 16 vCPUs (AMD EPYC)."]}}